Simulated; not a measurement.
{"formula": "LiCeP4O12", "space_group": "C2/c", "property": "surface energy and band edges", "of": {"face": "(2 0 -1)", "termination": "O, with O at 0.86 Å and P at 1.44 Å beneath it as cut"}, "method": {"name": "r²SCAN+U (U = 1 eV on Ce) on a slab, with HSE06 for the band edges that are marked so", "program": "dft", "known_error": "Magnets with a gap are untested, and on ten faces of other crystals ionisation energies were on average 0.8 eV too low in r²SCAN and 0.4 eV off in HSE06, and up to 1.7 and 1.1 too low. No slab in those tests had a U."}, "notes": ["The slab was started in the crystal's magnetic order, and no other was tried at the face.", "The band edges are the crystal's own, and leave out the face's states in the gap.", "The moments are sizes, for each element's outermost atoms, however deep those lie. Each is within a sphere whose radius is about 0.4 of its atom's shortest bond, so a change in that bond at the face changes the value by that alone.", "The cut isn't flat, but goes round some atoms.", "The cut breaks 6.8 Ce–O (2.40 to 2.63 Å) and 3.4 Li–O (1.96 Å) bonds per nm², for the two new faces together.", "The slab is bare and stoichiometric. A learned potential (PET-OMat) chose its cut and starting positions, from which r²SCAN+U relaxed it, with its middle held. A reconstruction may have been missed.", "The remaining notes are on the crystal's structure and ground state.", "In our tests on UO₂, CeO₂ and CeF₃, the gap in r²SCAN+U was about 1 to 3 eV too narrow (against the measured gaps in Chen and Kaltsoyannis, J. Phys. Chem. C 126, 11426, 2022; Lukens et al., Chemical Science, 2023; and Itoh et al., Journal of Luminescence, 2009).", "r²SCAN+U can choose the wrong magnetic order, or give one to a crystal that really has none."], "caution": "Some of these results are doubtful; see the notes after them.", "structure": {"cell": {"a": 16.536, "b": 7.1, "c": 9.868, "beta": 126.42}, "sites": [["Li", "4e", 0, 0.1999, 0.25], ["Ce", "4e", 0, 0.6977, 0.25], ["P", "8f", 0.1386, 0.0614, 0.1647], ["P", "8f", 0.1495, 0.3363, 0.5965], ["O", "8f", 0.0653, 0.009, 0.201], ["O", "8f", 0.0752, 0.3953, 0.4175], ["O", "8f", 0.1148, 0.2237, 0.0514], ["O", "8f", 0.1307, 0.3821, 0.7227], ["O", "8f", 0.1615, 0.1129, 0.5906], ["O", "8f", 0.2433, 0.092, 0.3453]], "relaxed_in": "r²SCAN+U (U = 1 eV on Ce)", "starting_structure": "a measured one from the Crystallography Open Database", "slab": {"atoms": 108, "thickness_A": 23.7, "surface_cell": {"a": 7.1, "b": 9.03, "gamma": 66.8}}}, "values": {"surface_energy_J_per_m2": 0.8, "ionisation_energy_eV": 6.79, "electron_affinity_eV": 4.73, "ionisation_energy_hse06_eV": 8.13, "electron_affinity_hse06_eV": 3.29, "gap_at_face_eV": 1.73, "empty_surface_states_below_conduction_bottom_eV": 0.33, "tensile_surface_stress_averaged_over_directions_N_per_m": 0.2, "outer_atoms_move_out_from_slab_middle_A": {"O": -0.12}, "moment_within_spheres_of_topmost_atoms_μB": {"Ce": 0.94}, "their_moment_within_spheres_in_the_crystal_μB": {"Ce": 0.95}}, "ground_state": {"method": "r²SCAN+U", "program": "dft", "energy_above_hull_meV_per_atom": 0, "magnetic_order": "ferromagnetic", "kind_of_order_is_decided_in_this_method": false}, "notes_on_the_results": {"notes": ["In HSE06 the crystal and the slab may have their open shells in different states, so its band edges are less sure.", "In the slab's middle, the orbitals that have a U started from the crystal's own filling. Near its faces they went on from a thinner slab's, which had started from that too. The free atoms were slightly shaken. Some or all of the outer Ce ions ended in another filling than the crystal's. The outer ions' other fillings weren't searched, and one may lie lower.", "The remaining notes are on the crystal's structure and ground state.", "The magnetic order is undecided, since the lowest states are too close to rank with confidence."]}, "run_times": {"this_property": ["The learned potential PET-OMat, first guess at the structure, which DFT may not use (36 atoms): 18 s on 4 vCPUs (AMD EPYC).", "The learned potential PET-OMat, screening and relaxations of candidate slabs, 5 runs: from 2.8 min (at most 96 atoms, 1 face) to 17 min (at most 200 atoms, 9 faces) on 16 vCPUs (AMD EPYC), summing to 33 min.", "r²SCAN+U relaxation in a fixed cell, 7 runs (spin-polarised): from 6.5 min (36 atoms, 36 k-points, 7 steps) to 60 min (108 atoms, 6 k-points, cell with vacuum, 9 steps) on 16 vCPUs (AMD EPYC), summing to 3.9 h.", "r²SCAN+U relaxation in a fixed cell (72 atoms, 4 k-points, spin-polarised, cell with vacuum, 45 steps): 3.0 h on 32 vCPUs (AMD EPYC).", "r²SCAN+U single point, 10 runs (spin-polarised): from 63 s (36 atoms, 36 k-points) to 11 min (108 atoms, 9 k-points, cell with vacuum) on 16 vCPUs (AMD EPYC), summing to 39 min.", "r²SCAN+U single point with band energies, 2 runs (108 atoms, 9 k-points, spin-polarised, cell with vacuum): 12 min (bands at 17 k-points) and 16 min (bands at 20 k-points) on 32 vCPUs.", "r²SCAN+U single point with band energies (36 atoms, 3×3×3 k-mesh, bands at 1 k-point, spin-polarised): 52 s on 16 vCPUs (AMD EPYC).", "HSE06 single point with band energies (36 atoms, 3×3×3 k-mesh, bands at 2 k-points, spin-polarised): 10 min on 16 vCPUs (AMD EPYC).", "HSE06 single point, unfinished (72 atoms, 4 k-points, spin-polarised, cell with vacuum): 6.3 h on 16 vCPUs (AMD EPYC).", "HSE06 single point (72 atoms, 4 k-points, spin-polarised, cell with vacuum): 4.5 h on 16 vCPUs (AMD EPYC).", "r²SCAN+U relaxation in a fixed cell, with its SCF unconverged, 2 runs (72 atoms, 4 k-points, spin-polarised, cell with vacuum): 5.9 to 9.0 min each on 16 vCPUs (AMD EPYC).", "r²SCAN+U relaxation in a fixed cell, unfinished (72 atoms, 4 k-points, spin-polarised, cell with vacuum): 5.0 h on 32 vCPUs (AMD EPYC).", "Together these used 531 vCPU-hours.", "These runs were for 4 cuts of its faces together."]}}